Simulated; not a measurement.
{"material": "amorphous SiO₂/largely crystalline HfO₂ with an oxide layer of 50% Tb and 50% Ti", "family": "dipole layers between amorphous silica and largely crystalline hafnia", "design": {"dopant": "Tb", "codopant": "Ti", "share": 50}, "added_cations_1e14_per_cm2": {"Tb": 3.63, "Ti": 3.63}, "method": "Learned potentials made this structure. NEP89 quenched the two films, and PET-MAD relaxed them, and then, with every mass set to 25 u, melted the middle of the stack at 5000 K, held it at 3200 K for 4.5 ps, cooled it to 1400 K in 9 ps and then to 100 K, and relaxed it. r²SCAN in our DFT code at 500 eV (PAW, Γ point, dipole correction) then relaxed it for up to 12 steps, towards 0.12 eV/Å. Atoms tagged 0 stayed where the potentials put them, and those tagged 2 moved as one body. The undoped stacks' and crystalline oxides' values were calculated beforehand in our DFT code, with the same PAW files. A threshold shift is the vacuum step of a blank, which is the same stack with a layer of HfO₂, less this stack's. The learned potential is poor for open 4f shells, so it melted Y in place of Tb, and only the DFT relaxation tells the two apart. There Tb is trivalent, with its 4f electrons held in the core, so their levels are left out of the gap.", "check_against_measurements": "This method missed its check: for six elements, differences between mean shifts were 0.32 V off, where 0.25 was allowed and predicting no change gives 0.44. That supports a large change's direction, and not its size. The other quantities are unchecked. No measured shift was compared for Tb. Measured with Ti alone, in other stacks: about +0.25 V for 1 nm of its oxide (Maeng et al., Applied Physics Letters 96, 082905, 2010).", "limits": "There is no silicon channel, gate metal or fixed charge, and the layer was put at the interface by hand. The potentials have no explicit long-range electrostatics. PET-MAD's energies favour large dipoles more than r²SCAN's do, so it probably exaggerates differences between layers. The slab's free faces can set its gap. The melt's height is fixed by an assumed volume for each oxide, which the added thickness mostly repeats.", "note": "This is one small glass. Its step scatters from glass to glass by 0.6 to 1.2 V, depending on the layer, so only the mean of many is a prediction. A state's shares are as our DFT code divides it among the atoms, and another division would give other shares.", "caution": "Some of these results are doubtful; see the notes after them.", "zero_of_the_shifts": "The blank only adds HfO₂ to HfO₂, which should shift nothing, yet its vacuum step lies 0.26 ± 0.05 V from that of the stack with no layer, for an unknown cause. So the zero of these shifts is unsure by about that much, and those from the blank were mostly more negative than the measured ones. This layer's mean shift is negative from the blank and positive from the stack with no layer, so the calculation doesn't show which way it moves a threshold.", "threshold_shift_of_all_cells_V": {"mean": -0.234, "standard_error": 0.068, "cells": 128, "mean_from_the_stack_with_no_layer": 0.031}, "r2SCAN": {"vacuum_step_hafnia_less_silica_eV": -1.179, "slab_gap_eV": 3.014, "highest_filled_state_shares": {"O": 0.95, "Si": 0.0, "Hf": 0.05, "Ti": 0.0, "Tb": 0.0}, "lowest_empty_state_shares": {"O": 0.19, "Si": 0.0, "Hf": 0.03, "Ti": 0.77, "Tb": 0.0}, "threshold_shift_V": 0.263, "largest_force_left_eV_per_angstrom": 0.095, "dopants": {"Tb": {"effective_coordination_number": 5.02, "oxygen_bond_angstrom": 2.27, "share_of_its_oxygens_on_Si": 0.53, "share_of_its_oxygens_on_Hf": 0.47}, "Ti": {"effective_coordination_number": 4.47, "oxygen_bond_angstrom": 1.877, "share_of_its_oxygens_on_Si": 0.28, "share_of_its_oxygens_on_Hf": 0.61}}, "Si_O_Si_bridges": 39, "oxygens_on_one_Si": 18, "O_O_bonds": 0}, "structure_from_the_learned_potentials": {"cell_angstrom": [10.5, 10.5, 30.0], "elements": "O O O O O O O O O O Si O O Si O Si O Si Si Si O O Si O Si Si O O O O O O O O O Si Si Si Si O O O O Si Si Si Si O O O O O O Si O Si Si Si O Si Si O O O Si O O O O O O O O O Hf O O Hf O O O O Hf Hf O Hf Hf O O O O O O O Hf Hf Hf O O O Hf O O O O Hf O O O O O Hf Hf O O O O Hf O O O Hf Hf O O Hf Hf O O O Hf O Hf O O Hf Hf O Hf O Hf O O O Ti Tb O O O O O O O O Tb O O O Tb O Ti O Tb O Ti Ti", "tags": "1111110101100110011011001100011111101000000011001010110101000101010000002122121222221111211211111221122111122212122222112121221122222111112122111111111111111111111111", "positions_angstrom": [[3.733, 4.775, 13.244], [5.145, 6.1, 14.901], [8.348, 9.593, 10.362], [0.205, 10.39, 11.304], [8.232, 7.078, 10.943], [9.582, 4.473, 16.429], [4.453, 9.65, 7.191], [1.886, 3.361, 16.112], [8.537, 1.467, 6.742], [10.395, 7.56, 13.086], [3.274, 5.464, 11.873], [7.376, 3.233, 5.429], [0.946, 4.693, 7.431], [0.034, 0.278, 14.989], [5.594, 0.542, 11.184], [6.876, 3.673, 9.353], [5.668, 2.308, 6.954], [4.155, 0.658, 12.048], [2.107, 2.884, 10.853], [7.638, 4.477, 6.47], [7.63, 4.598, 10.441], [6.985, 2.108, 9.734], [7.037, 1.801, 6.214], [3.736, 7.984, 9.25], [0.396, 6.082, 12.652], [9.836, 10.093, 9.96], [4.227, 7.091, 6.843], [0.634, 2.072, 7.022], [2.06, 8.692, 7.324], [7.456, 8.954, 12.753], [3.17, 1.758, 11.333], [4.599, 1.156, 13.568], [8.099, 8.278, 15.218], [10.008, 5.346, 11.514], [0.119, 1.468, 16.076], [10.15, 5.696, 7.455], [7.524, 8.499, 11.21], [1.544, 3.213, 7.76], [5.978, 0.838, 9.601], [6.539, 0.26, 5.837], [0.088, 8.867, 9.157], [5.784, 6.479, 8.82], [7.687, 3.846, 7.968], [4.573, 2.698, 8.08], [5.015, 4.599, 14.251], [4.995, 7.284, 10.01], [0.469, 8.68, 7.575], [9.09, 5.178, 6.33], [4.436, 6.365, 11.206], [5.279, 3.87, 8.995], [9.42, 2.586, 13.887], [10.352, 9.984, 6.799], [0.821, 2.794, 11.825], [7.79, 9.501, 14.253], [9.738, 0.863, 8.929], [8.493, 3.878, 17.471], [5.798, 6.813, 7.212], [8.851, 5.691, 10.429], [4.536, 1.378, 9.036], [9.944, 0.983, 7.329], [3.575, 8.362, 7.661], [6.014, 8.361, 10.635], [6.461, 5.6, 6.383], [2.869, 4.307, 10.86], [6.073, 9.755, 7.054], [1.009, 0.607, 13.718], [9.519, 5.755, 8.948], [6.605, 8.215, 6.902], [3.15, 3.108, 7.419], [6.627, 10.364, 8.47], [1.504, 2.949, 9.348], [10.481, 7.232, 7.058], [4.698, 1.339, 22.753], [0.997, 2.466, 18.907], [1.196, 8.06, 24.143], [1.193, 9.314, 22.56], [9.99, 8.033, 20.475], [6.444, 5.476, 23.042], [8.359, 10.497, 18.897], [1.198, 6.589, 22.755], [6.444, 4.101, 24.513], [8.192, 9.316, 22.56], [9.945, 5.478, 23.043], [4.697, 2.809, 24.145], [1.877, 7.913, 19.306], [1.022, 4.019, 20.377], [0.174, 3.495, 15.125], [6.509, 0.112, 20.84], [8.195, 6.592, 22.753], [4.713, 9.06, 15.708], [4.919, 5.35, 18.394], [1.199, 4.063, 22.563], [6.718, 5.311, 20.881], [6.493, 8.097, 20.808], [3.008, 6.197, 18.967], [1.14, 9.368, 20.449], [5.168, 3.592, 17.325], [2.947, 1.661, 24.57], [2.945, 4.102, 24.521], [9.133, 10.489, 14.134], [8.08, 3.794, 20.489], [9.941, 1.663, 24.57], [2.947, 6.913, 24.571], [6.58, 2.78, 19.636], [4.551, 3.628, 15.492], [6.28, 6.569, 19.479], [1.077, 5.292, 18.799], [6.445, 9.353, 24.518], [8.196, 1.344, 22.744], [4.696, 6.591, 22.751], [0.039, 7.428, 17.36], [9.943, 0.226, 23.044], [6.597, 0.968, 18.805], [6.444, 6.91, 24.57], [9.945, 6.912, 24.569], [4.702, 9.316, 22.558], [4.693, 4.064, 22.562], [2.945, 0.227, 23.043], [5.779, 1.566, 16.989], [9.756, 2.622, 20.598], [1.194, 1.339, 22.76], [4.8, 9.332, 20.451], [4.697, 8.06, 24.143], [0.815, 10.419, 18.713], [2.946, 9.354, 24.512], [8.195, 2.81, 24.139], [8.218, 9.098, 20.416], [9.946, 0.075, 20.882], [8.196, 4.068, 22.557], [6.45, 1.66, 24.567], [8.195, 8.061, 24.144], [9.944, 4.104, 24.514], [6.448, 0.224, 23.042], [2.717, 5.148, 20.748], [3.536, 2.774, 18.189], [4.78, 0.491, 15.518], [9.943, 6.611, 19.036], [7.06, 4.002, 16.824], [1.195, 2.812, 24.147], [5.126, 10.145, 18.706], [2.946, 5.474, 23.047], [9.94, 9.354, 24.515], [8.778, 2.407, 18.127], [8.559, 1.548, 11.748], [10.164, 1.497, 12.403], [1.598, 9.086, 12.845], [0.453, 9.304, 15.521], [9.94, 5.226, 20.867], [2.96, 10.203, 20.882], [4.422, 7.465, 19.719], [8.525, 4.926, 18.765], [6.727, 0.169, 14.681], [3.108, 7.092, 17.063], [0.337, 5.26, 14.072], [1.822, 8.988, 17.216], [2.921, 0.556, 16.525], [2.558, 7.844, 14.483], [1.924, 6.375, 12.106], [7.222, 2.04, 13.329], [6.278, 3.931, 13.53], [9.988, 1.295, 19.241], [8.013, 7.492, 18.926], [9.93, 7.261, 15.301], [3.439, 9.74, 12.112], [3.967, 7.417, 15.434], [2.127, 2.089, 17.335]]}, "structure_after_r2SCAN": {"cell_angstrom": [10.5, 10.5, 30.0], "elements": "O O O O O O O O O O Si O O Si O Si O Si Si Si O O Si O Si Si O O O O O O O O O Si Si Si Si O O O O Si Si Si Si O O O O O O Si O Si Si Si O Si Si O O O Si O O O O O O O O O Hf O O Hf O O O O Hf Hf O Hf Hf O O O O O O O Hf Hf Hf O O O Hf O O O O Hf O O O O O Hf Hf O O O O Hf O O O Hf Hf O O Hf Hf O O O Hf O Hf O O Hf Hf O Hf O Hf O O O Ti Tb O O O O O O O O Tb O O O Tb O Ti O Tb O Ti Ti", "tags": "1111110101100110011011001100011111101000000011001010110101000101010000002122121222221111211211111221122111122212122222112121221122222111112122111111111111111111111111", "positions_angstrom": [[3.75, 4.798, 13.219], [5.405, 6.185, 14.581], [8.379, 9.59, 10.372], [0.267, 10.405, 11.268], [8.22, 7.051, 10.921], [9.837, 4.342, 16.231], [4.453, 9.65, 7.191], [2.084, 3.104, 15.774], [8.537, 1.467, 6.742], [10.438, 7.51, 13.015], [3.336, 5.468, 11.824], [7.376, 3.233, 5.429], [0.946, 4.693, 7.431], [0.039, 0.234, 14.888], [5.629, 0.569, 11.201], [6.876, 3.673, 9.353], [5.668, 2.308, 6.954], [4.155, 0.65, 12.028], [2.163, 2.915, 10.834], [7.638, 4.477, 6.47], [7.64, 4.577, 10.447], [6.979, 2.11, 9.737], [7.037, 1.801, 6.214], [3.736, 7.984, 9.25], [0.468, 6.052, 12.556], [9.857, 10.098, 9.954], [4.227, 7.091, 6.843], [0.634, 2.072, 7.022], [2.06, 8.692, 7.324], [7.438, 8.886, 12.711], [3.2, 1.768, 11.31], [4.617, 1.137, 13.537], [8.12, 8.307, 15.184], [10.043, 5.327, 11.452], [0.111, 1.376, 16.014], [10.15, 5.696, 7.455], [7.531, 8.479, 11.164], [1.544, 3.213, 7.76], [5.978, 0.838, 9.601], [6.539, 0.26, 5.837], [0.088, 8.867, 9.157], [5.784, 6.479, 8.82], [7.687, 3.846, 7.968], [4.573, 2.698, 8.08], [5.124, 4.644, 14.112], [5.008, 7.305, 9.995], [0.469, 8.68, 7.575], [9.09, 5.178, 6.33], [4.508, 6.385, 11.212], [5.279, 3.87, 8.995], [9.413, 2.524, 13.782], [10.352, 9.984, 6.799], [0.928, 2.889, 11.884], [7.846, 9.484, 14.159], [9.738, 0.863, 8.929], [8.689, 3.817, 17.238], [5.798, 6.813, 7.212], [8.851, 5.673, 10.412], [4.536, 1.378, 9.036], [9.944, 0.983, 7.329], [3.575, 8.362, 7.661], [6.029, 8.405, 10.57], [6.461, 5.6, 6.383], [2.964, 4.313, 10.795], [6.073, 9.755, 7.054], [1.043, 0.698, 13.676], [9.519, 5.755, 8.948], [6.605, 8.215, 6.902], [3.15, 3.108, 7.419], [6.627, 10.364, 8.47], [1.504, 2.949, 9.348], [10.481, 7.232, 7.058], [4.957, 1.277, 22.478], [1.188, 2.404, 18.65], [1.454, 7.998, 23.867], [1.452, 9.252, 22.284], [10.246, 7.992, 20.245], [6.703, 5.414, 22.767], [8.637, 10.416, 18.621], [1.457, 6.527, 22.479], [6.703, 4.039, 24.237], [8.451, 9.254, 22.284], [10.204, 5.416, 22.767], [4.956, 2.747, 23.869], [2.052, 7.808, 19.043], [1.271, 3.943, 20.119], [0.355, 3.362, 14.868], [6.781, 0.096, 20.561], [8.454, 6.53, 22.477], [5.043, 8.983, 15.633], [5.159, 5.296, 18.255], [1.457, 4.001, 22.287], [6.98, 5.273, 20.617], [6.735, 8.073, 20.556], [3.262, 6.143, 18.765], [1.401, 9.325, 20.158], [5.407, 3.542, 17.232], [3.206, 1.599, 24.295], [3.204, 4.04, 24.245], [9.203, 10.424, 13.949], [8.295, 3.726, 20.21], [10.199, 1.601, 24.294], [3.206, 6.851, 24.295], [6.723, 2.782, 19.334], [4.718, 3.816, 15.452], [6.519, 6.553, 19.248], [1.344, 5.207, 18.554], [6.704, 9.291, 24.242], [8.455, 1.282, 22.468], [4.954, 6.529, 22.476], [0.234, 7.309, 17.109], [10.202, 0.164, 22.768], [6.896, 0.936, 18.552], [6.703, 6.848, 24.294], [10.204, 6.85, 24.293], [4.96, 9.254, 22.282], [4.951, 4.002, 22.286], [3.204, 0.165, 22.767], [5.992, 1.555, 16.784], [9.962, 2.554, 20.327], [1.453, 1.277, 22.484], [5.06, 9.32, 20.167], [4.956, 7.998, 23.867], [1.055, 10.351, 18.429], [3.204, 9.292, 24.236], [8.454, 2.748, 23.863], [8.477, 9.033, 20.148], [10.208, 0.026, 20.607], [8.454, 4.006, 22.281], [6.709, 1.598, 24.292], [8.453, 7.999, 23.868], [10.203, 4.042, 24.238], [6.706, 0.162, 22.766], [2.966, 5.076, 20.515], [3.704, 2.692, 17.935], [4.944, 0.418, 15.433], [10.223, 6.537, 18.849], [7.267, 4.024, 16.584], [1.454, 2.75, 23.871], [5.465, 10.07, 18.406], [3.205, 5.412, 22.772], [10.199, 9.292, 24.239], [8.874, 2.342, 17.94], [8.673, 1.581, 11.56], [10.229, 1.53, 12.296], [1.604, 9.11, 12.888], [0.476, 9.224, 15.28], [10.203, 5.164, 20.608], [3.216, 10.155, 20.591], [4.641, 7.456, 19.49], [8.78, 4.864, 18.528], [6.834, 0.204, 14.526], [3.401, 6.981, 16.861], [0.447, 5.198, 13.944], [1.982, 8.811, 16.864], [3.066, 0.395, 16.33], [2.714, 8.019, 14.527], [1.984, 6.38, 12.024], [7.218, 1.998, 13.091], [6.293, 3.894, 13.321], [10.208, 1.212, 18.974], [8.286, 7.423, 18.711], [9.852, 7.099, 15.177], [3.443, 9.734, 12.042], [4.227, 7.423, 15.27], [2.309, 1.952, 17.114]]}, "notes_on_the_results": {"known_limit": "Where our DFT code holds a lanthanide's 4f shell in the core, it uses pslibrary's PAW files with an added f projector. That projector was set by agreement with VASP, so a repeat in VASP isn't wholly independent. "}, "run_times": ["melt and quench of 2 cells with the learned potential PET-MAD, 64 runs (166 atoms): 2,041 to 7,983 s each on 4 vCPUs (AMD EPYC, Intel Xeon).", "r²SCAN relaxation in our DFT code, 128 runs (166 atoms): 125 to 1,268 s each on 16 vCPUs (AMD EPYC, Intel Xeon).", "HSE06 single point in our DFT code, 4 runs (166 atoms): 578 to 921 s each on 16 vCPUs (AMD EPYC, Intel Xeon)."]}